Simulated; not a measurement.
{"material": "NiAl(110) on Al-ended Ti₂AlN(0001) (211 MAX structure)", "family": "metal films on conducting carbides and nitrides", "design": {"metal": "NiAl(110)", "substrate": "Ti2AlN(0001):Al"}, "interface": "NiAl(110) on Al-ended Ti₂AlN(0001) (211 MAX structure)", "metal_structure": "caesium chloride", "model": "A clean film on a clean face, at 0 K. It is strained to a common cell with at least six of its atoms to a layer, and never to a smaller one or a multiple of that, even where the two lattices match, so it usually meets the face at many different sites. The work of adhesion is the work to part them, or twice the metal's surface energy if that is less. The contact angle follows from it by the Young–Dupré equation.", "method": "r²SCAN+rVV10 with PAW at 450 eV, in the DFT code. The learned potential PET-MAD searched for the face's reconstruction and the film's placing, and DFT relaxed the lowest that it found, with the ceramic's lower half held and the film's outer layers rigid. There is no dipole correction. Each material's crystal and surface energy, and an insulator's band edges, were calculated once beforehand, and aren't among this design's timed runs.", "check_against_measurements": {"summary": "The work of adhesion was compared with published wetting, mostly read at second hand (Samsonov 1980, Xiao 1996, Nicholas 1998, Frage 2002, and others). Nearly all is of liquid drops, whose works were divided by 0.78, the median ratio of the liquids' measured tensions to the calculated surface energies. Only six pairs on these crystals were scored, too few for a verdict. Changes between Ag, Cu, Co and Ni on TiN were 0.89 J/m² off, against 1.68 for predicting none. The one change of substrate was 2.7 J/m² off, against a single doubtful angle for Co on ZrN, so the least change is supported only for a change of metal. On TiN and TiC, Ag, Cu, Co and Sn came out 0.5 to 1.2 J/m² too high. Pairs that reacted in the laboratory or were disputed were left out, though some are allowed here, such as Co on TiC. The angle was not scored, and the height is unchecked. Those six are all on the rock salt structure. Two that were found later, Cu on Mo₂C and Ag on Ti₂SnC, were missed by 0.1 and 0.2 J/m². The second was calculated to wet fully, so its value is just twice silver's surface energy. The other structures are unchecked, as are films of Sb, Bi and compounds.", "properties": {"work of adhesion": {"bar": "missed, with an error in a change of 1.30 J/m² where at most 0.45 was allowed, on 4 independent changes where 8 were needed", "least_change_taken_as_resolved": "1.5 J/m²"}}}, "known_limit": "The work to part is the strained film's, while the metal's surface energy is the unstrained one. The contact angle, the cap on the work of adhesion and any interface energy therefore mix the two, and may be biased where the strain changes the film's area by over 5%, as it does in this cell. The size of that bias wasn't calculated.", "warnings": ["This face's ending names its highest atoms, or an ionic crystal's highest cation, which needn't make up its whole outer plane.", "The film is perfectly ordered, and none of its elements is let gather at a face. Its contact angle is only formal."], "work_of_adhesion_J_per_m2": 3.0, "work_to_part_J_per_m2": 3.0, "work_to_part_before_sides_relax_J_per_m2": 3.52, "work_to_part_by_PET_MAD_J_per_m2": 2.51, "given_back_as_sides_relax_J_per_m2": {"film": 0.31, "ceramic": 0.2}, "contact_angle_degrees": 60, "metal_surface_energy_J_per_m2": 2.0, "ceramic_surface_energy_mean_of_both_faces_J_per_m2": 2.55, "first_layer_above_highest_ceramic_atom_angstrom": 2.03, "first_layer_to_nearest_ceramic_atom": {"Al–Al": {"least_angstrom": 2.58, "mean_angstrom": 2.65, "film_atoms": 6, "film_atoms_near_the_least": 6, "near_means_within_angstrom": 0.35}, "Al–Ti": {"least_angstrom": 4.36, "mean_angstrom": 4.52, "film_atoms": 6, "film_atoms_near_the_least": 6, "near_means_within_angstrom": 0.35}, "Al–N": {"least_angstrom": 5.59, "mean_angstrom": 5.73, "film_atoms": 6, "film_atoms_near_the_least": 6, "near_means_within_angstrom": 0.35}, "Ni–Al": {"least_angstrom": 2.39, "mean_angstrom": 2.44, "film_atoms": 6, "film_atoms_near_the_least": 6, "near_means_within_angstrom": 0.35}, "Ni–Ti": {"least_angstrom": 4.27, "mean_angstrom": 4.45, "film_atoms": 6, "film_atoms_near_the_least": 5, "near_means_within_angstrom": 0.35}, "Ni–N": {"least_angstrom": 5.4, "mean_angstrom": 5.62, "film_atoms": 6, "film_atoms_near_the_least": 5, "near_means_within_angstrom": 0.35}}, "in_the_top_angstrom_of_a_cell_of_the_bare_face": "1 Al", "area_angstrom2": 76.4, "film_principal_strains": [0.0612, 0.0398], "angle_as_laid_between_film_shortest_in_plane_bond_and_face_shortest_repeat_degrees": 19.1, "k_mesh": [5, 2, 1], "crystals": ["Ti₂AlN is indexed in P63/mmc, with a = 2.971 Å, c = 13.601 Å, as DFT relaxed it. It started from the Materials Project's entry mp-4978, which PET-MAD relaxed first.", "NiAl is indexed in Pm-3m, with a = 2.857 Å, as DFT relaxed it. It started from the Crystallography Open Database's entry 9008802, which PET-MAD relaxed first."], "structure_relaxed_by_PET_MAD": {"cell_angstrom": [[4.456, 2.573, 0.0], [-7.427, 12.864, 0.0], [0.0, 0.0, 30.447]], "elements": ["Al", "Al", "Al", "Al", "Al", "Al", "Al", "Al", "Al", "Al", "Ti", "Ti", "Ti", "Ti", "Ti", "Ti", "Ti", "Ti", "Ti", "Ti", "N", "N", "N", "N", "N", "N", "N", "N", "N", "N", "Ti", "Ti", "Ti", "Ti", "Ti", "Ti", "Ti", "Ti", "Ti", "Ti", "Al", "Al", "Al", "Al", "Al", "Al", "Al", "Al", "Al", "Al", "Ti", "Ti", "Ti", "Ti", "Ti", "Ti", "Ti", "Ti", "Ti", "Ti", "N", "N", "N", "N", "N", "N", "N", "N", "N", "N", "Ti", "Ti", "Ti", "Ti", "Ti", "Ti", "Ti", "Ti", "Ti", "Ti", "Al", "Al", "Al", "Al", "Al", "Al", "Ni", "Ni", "Ni", "Ni", "Ni", "Ni", "Al", "Al", "Al", "Al", "Al", "Al", "Ni", "Ni", "Ni", "Ni", "Ni", "Ni", "Al", "Al", "Al", "Al", "Al", "Al", "Ni", "Ni", "Ni", "Ni", "Ni", "Ni", "Al", "Al", "Al", "Al", "Al", "Al", "Ni", "Ni", "Ni", "Ni", "Ni", "Ni"], "positions_angstrom": [[-1.434, 11.233, 16.761], [-4.496, 11.241, 16.754], [-0.49, 8.397, 16.921], [-3.174, 8.846, 16.914], [1.739, 6.565, 16.884], [-0.674, 5.618, 16.856], [2.856, 3.254, 16.738], [0.025, 3.042, 16.975], [-2.967, 13.723, 16.806], [1.513, 0.839, 16.745], [-4.466, 9.453, 14.567], [-2.97, 12.011, 14.596], [-2.946, 6.852, 14.734], [-1.504, 9.445, 14.622], [-1.436, 4.282, 14.563], [0.04, 6.886, 14.59], [-0.024, 1.683, 14.599], [1.439, 4.312, 14.662], [-5.952, 12.006, 14.583], [2.956, 1.695, 14.546], [-5.95, 10.293, 13.405], [-4.464, 12.853, 13.399], [-4.44, 7.708, 13.482], [-2.971, 10.295, 13.421], [-2.946, 5.163, 13.454], [-1.486, 7.721, 13.473], [-1.497, 2.564, 13.446], [0.008, 5.163, 13.41], [-0.012, -0.008, 13.404], [1.467, 2.577, 13.439], [-1.477, 11.132, 12.265], [-4.455, 11.143, 12.247], [0.011, 8.587, 12.3], [-2.965, 8.556, 12.29], [1.493, 6.006, 12.276], [-1.49, 6.023, 12.29], [2.949, 3.437, 12.266], [0.002, 3.428, 12.269], [-2.975, 13.715, 12.243], [1.47, 0.857, 12.249], [-4.456, 9.434, 10.035], [-2.971, 12.007, 10.035], [-2.971, 6.861, 10.035], [-1.485, 9.434, 10.035], [-1.485, 4.288, 10.035], [0.0, 6.861, 10.035], [0.0, 1.715, 10.035], [1.486, 4.288, 10.035], [-5.942, 12.007, 10.035], [2.971, 1.715, 10.035], [-1.487, 11.151, 7.791], [-4.458, 11.151, 7.791], [-0.002, 8.578, 7.791], [-2.973, 8.578, 7.791], [1.484, 6.005, 7.791], [-1.487, 6.005, 7.791], [2.969, 3.432, 7.791], [-0.002, 3.432, 7.791], [-2.973, 13.724, 7.791], [1.484, 0.859, 7.791], [-1.488, 12.866, 6.629], [-4.459, 12.866, 6.629], [-0.002, 10.294, 6.629], [-2.973, 10.294, 6.629], [1.483, 7.721, 6.629], [-1.488, 7.721, 6.629], [2.969, 5.148, 6.629], [-0.002, 5.148, 6.629], [4.454, 2.575, 6.629], [1.483, 2.575, 6.629], [-4.458, 9.436, 5.5], [-2.973, 12.009, 5.5], [-2.973, 6.863, 5.5], [-1.487, 9.436, 5.5], [-1.487, 4.29, 5.5], [-0.002, 6.863, 5.5], [-0.002, 1.717, 5.5], [1.484, 4.29, 5.5], [-5.944, 12.009, 5.5], [2.969, 1.717, 5.5], [-3.491, 16.526, 19.055], [-0.908, 15.12, 19.066], [-1.817, 20.275, 18.969], [-7.344, 22.894, 19.047], [-4.856, 21.718, 19.087], [-5.712, 26.825, 19.043], [-1.233, 17.766, 18.821], [-3.165, 13.928, 19.189], [-4.235, 19.371, 18.853], [-5.07, 24.203, 19.042], [-7.016, 20.15, 18.87], [-7.821, 25.334, 18.798], [-2.77, 18.451, 20.916], [-0.092, 17.167, 21.002], [-5.533, 19.707, 20.954], [-6.505, 24.869, 20.961], [-3.738, 23.547, 20.985], [-9.156, 26.104, 20.975], [-2.276, 15.847, 20.997], [-6.968, 27.45, 21.018], [-4.985, 17.133, 20.954], [-6.018, 22.345, 21.046], [-3.28, 20.968, 20.92], [-8.721, 23.55, 20.946], [-3.642, 16.499, 22.927], [-0.918, 15.213, 22.927], [-1.908, 20.359, 22.927], [-7.355, 22.932, 22.927], [-4.632, 21.645, 22.927], [-5.622, 26.791, 22.927], [-1.413, 17.786, 22.927], [-3.146, 13.926, 22.927], [-4.137, 19.072, 22.927], [-5.127, 24.218, 22.927], [-6.86, 20.359, 22.927], [-7.85, 25.504, 22.927], [-2.775, 18.429, 24.947], [-0.052, 17.143, 24.947], [-5.498, 19.716, 24.947], [-6.489, 24.861, 24.947], [-3.765, 23.575, 24.947], [-9.212, 26.148, 24.947], [-2.28, 15.856, 24.947], [-6.984, 27.434, 24.947], [-5.003, 17.143, 24.947], [-5.994, 22.288, 24.947], [-3.27, 21.002, 24.947], [-8.717, 23.575, 24.947]]}, "structure_relaxed_by_DFT": {"cell_angstrom": [[4.456, 2.573, 0.0], [-7.427, 12.864, 0.0], [0.0, 0.0, 30.447]], "elements": ["Al", "Al", "Al", "Al", "Al", "Al", "Al", "Al", "Al", "Al", "Ti", "Ti", "Ti", "Ti", "Ti", "Ti", "Ti", "Ti", "Ti", "Ti", "N", "N", "N", "N", "N", "N", "N", "N", "N", "N", "Ti", "Ti", "Ti", "Ti", "Ti", "Ti", "Ti", "Ti", "Ti", "Ti", "Al", "Al", "Al", "Al", "Al", "Al", "Al", "Al", "Al", "Al", "Ti", "Ti", "Ti", "Ti", "Ti", "Ti", "Ti", "Ti", "Ti", "Ti", "N", "N", "N", "N", "N", "N", "N", "N", "N", "N", "Ti", "Ti", "Ti", "Ti", "Ti", "Ti", "Ti", "Ti", "Ti", "Ti", "Al", "Al", "Al", "Al", "Al", "Al", "Ni", "Ni", "Ni", "Ni", "Ni", "Ni", "Al", "Al", "Al", "Al", "Al", "Al", "Ni", "Ni", "Ni", "Ni", "Ni", "Ni", "Al", "Al", "Al", "Al", "Al", "Al", "Ni", "Ni", "Ni", "Ni", "Ni", "Ni", "Al", "Al", "Al", "Al", "Al", "Al", "Ni", "Ni", "Ni", "Ni", "Ni", "Ni"], "positions_angstrom": [[-1.409, 11.212, 16.776], [-4.469, 11.219, 16.764], [-0.39, 8.439, 16.903], [-3.134, 8.792, 16.892], [1.731, 6.417, 16.858], [-0.769, 5.648, 16.859], [2.837, 3.285, 16.744], [0.031, 3.078, 16.961], [-2.967, 13.73, 16.837], [1.524, 0.855, 16.755], [-4.462, 9.45, 14.567], [-2.965, 12.006, 14.6], [-2.952, 6.853, 14.699], [-1.501, 9.44, 14.619], [-1.444, 4.28, 14.567], [0.03, 6.887, 14.594], [-0.02, 1.688, 14.59], [1.448, 4.318, 14.65], [-5.945, 12.006, 14.585], [2.966, 1.701, 14.554], [-5.944, 10.292, 13.412], [-4.457, 12.856, 13.412], [-4.441, 7.709, 13.469], [-2.966, 10.294, 13.424], [-2.95, 5.161, 13.449], [-1.487, 7.718, 13.463], [-1.495, 2.565, 13.436], [0.01, 5.163, 13.416], [-0.005, -0.004, 13.412], [1.473, 2.581, 13.441], [-1.478, 11.14, 12.262], [-4.451, 11.149, 12.25], [0.011, 8.584, 12.287], [-2.962, 8.563, 12.279], [1.491, 6.008, 12.268], [-1.486, 6.018, 12.278], [2.958, 3.437, 12.26], [0.006, 3.432, 12.262], [-2.969, 13.719, 12.246], [1.478, 0.859, 12.249], [-4.456, 9.434, 10.035], [-2.971, 12.007, 10.035], [-2.971, 6.861, 10.035], [-1.485, 9.434, 10.035], [-1.485, 4.288, 10.035], [0.0, 6.861, 10.035], [0.0, 1.715, 10.035], [1.486, 4.288, 10.035], [-5.942, 12.007, 10.035], [2.971, 1.715, 10.035], [-1.487, 11.151, 7.791], [-4.458, 11.151, 7.791], [-0.002, 8.578, 7.791], [-2.973, 8.578, 7.791], [1.484, 6.005, 7.791], [-1.487, 6.005, 7.791], [2.969, 3.432, 7.791], [-0.002, 3.432, 7.791], [-2.973, 13.724, 7.791], [1.484, 0.859, 7.791], [-1.488, 12.866, 6.629], [-4.459, 12.866, 6.629], [-0.002, 10.294, 6.629], [-2.973, 10.294, 6.629], [1.483, 7.721, 6.629], [-1.488, 7.721, 6.629], [2.969, 5.148, 6.629], [-0.002, 5.148, 6.629], [4.454, 2.575, 6.629], [1.483, 2.575, 6.629], [-4.458, 9.436, 5.5], [-2.973, 12.009, 5.5], [-2.973, 6.863, 5.5], [-1.487, 9.436, 5.5], [-1.487, 4.29, 5.5], [-0.002, 6.863, 5.5], [-0.002, 1.717, 5.5], [1.484, 4.29, 5.5], [-5.944, 12.009, 5.5], [2.969, 1.717, 5.5], [-3.501, 16.522, 19.055], [-0.912, 15.111, 19.062], [-1.843, 20.245, 18.971], [-7.321, 22.905, 19.056], [-4.871, 21.704, 19.117], [-5.715, 26.832, 19.045], [-1.242, 17.758, 18.825], [-3.169, 13.925, 19.205], [-4.259, 19.349, 18.86], [-5.045, 24.228, 19.035], [-7.038, 20.083, 18.846], [-7.825, 25.336, 18.792], [-2.784, 18.44, 20.897], [-0.108, 17.168, 20.991], [-5.549, 19.698, 20.937], [-6.502, 24.884, 20.939], [-3.726, 23.551, 20.96], [-9.145, 26.104, 20.956], [-2.286, 15.833, 20.986], [-6.967, 27.478, 21.012], [-4.996, 17.121, 20.944], [-6.01, 22.376, 21.052], [-3.292, 20.958, 20.906], [-8.715, 23.551, 20.933], [-3.645, 16.502, 22.901], [-0.922, 15.216, 22.901], [-1.912, 20.361, 22.901], [-7.359, 22.934, 22.901], [-4.636, 21.648, 22.901], [-5.626, 26.794, 22.901], [-1.417, 17.788, 22.901], [-3.15, 13.929, 22.901], [-4.14, 19.075, 22.901], [-5.131, 24.221, 22.901], [-6.864, 20.361, 22.901], [-7.854, 25.507, 22.901], [-2.779, 18.432, 24.921], [-0.055, 17.145, 24.921], [-5.502, 19.718, 24.921], [-6.492, 24.864, 24.921], [-3.769, 23.578, 24.921], [-9.216, 26.15, 24.921], [-2.284, 15.859, 24.921], [-6.988, 27.437, 24.921], [-5.007, 17.145, 24.921], [-5.997, 22.291, 24.921], [-3.274, 21.005, 24.921], [-8.72, 23.578, 24.921]]}, "run_times": ["search of a film's placings with PET-MAD (128 atoms): 91 s on 16 vCPUs (AMD EPYC).", "r²SCAN+rVV10 relaxation of a slab, 5 runs (48 to 128 atoms): 30 to 370 s each on 16 vCPUs (AMD EPYC, Intel Xeon)."]}